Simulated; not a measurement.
{"formula": "SrCu8As4", "space_group": "I4/m", "property": "relaxed structure and formation energy", "method": {"name": "r²SCAN", "program": "dft", "known_error": "On compounds other than oxides and halides in our tests, it missed measured formation enthalpies by 0.06 eV per atom and volumes by 1.6% on average. Its competing phases and elements may have used any of our builds. Put on one zero, their energies agreed within 0.13 meV per atom in nine of ten, but about one magnetic run in fifty ended in another state."}, "notes": ["A learned potential took the relaxation's first steps, and DFT finished it. No distortion of lower symmetry was looked for, except any that an order of spins or orbitals brings, so the crystal may be unstable against one.", "The hull is built from a list of measured and predicted phases of these elements, in the same method. Most of those were relaxed by a learned potential and then loosely by DFT, which in a few left the potential's cell as it was.", "In our tests the cohesive energies of 22 transition metals missed by 0.4 eV per atom on average, and a compound carries its elements' errors in proportion.", "The states at the Fermi level are averaged over about 0.1 eV.", "A label such as Cu1 counts that element's sites, in the structure's order.", "The formation energy is relative to fcc Sr (ferromagnetic in r²SCAN, unlike the real metal; the moments lower that metal by about 8 meV per Sr atom), fcc Cu and black As (not its usual form).", "Our list of phases has no other structure of this formula, so none was compared."], "structure": {"cell": {"a": 10.343, "c": 3.892}, "sites": [["Sr", "2a", 0, 0, 0], ["Cu", "8h", 0.0216, 0.3741, 0], ["Cu", "8h", 0.2104, 0.6761, 0], ["As", "8h", 0.249, 0.4321, 0]], "relaxed_in": "r²SCAN", "before_relaxation": {"source": "a calculated one, made by putting other elements into a structure from the Materials Project or the Crystallography Open Database and relaxing it with the learned potential PET-OMat", "space_group": "I4/m", "cell": {"a": 10.406, "c": 3.909}, "sites": [["Sr", "2a", 0, 0, 0], ["Cu", "8h", 0.0258, 0.3734, 0], ["Cu", "8h", 0.2075, 0.68, 0], ["As", "8h", 0.2533, 0.4349, 0]]}}, "values": {"formation_energy_eV_per_atom": -0.242, "energy_above_hull_meV_per_atom": 0, "cohesive_energy_eV_per_atom": 3.66, "band_gap_eV": 0.0, "states_at_fermi_level_per_eV_per_atom": 0.28, "unenhanced_sommerfeld_coefficient_mJ_per_K2_per_mol_of_atoms": 0.66, "density_g_per_cm3": 7.14, "volume_Å3_per_atom": 16.02, "magnetic_order": "none", "dimensions_of_bonding": 3, "is_polar": false, "nearest_neighbours_Å": {"Cu–As": 2.42, "Sr–As": 3.32}, "neighbours": {"Sr": "8 As at 3.32 Å [SrAs₈ cube]", "Cu1": "3 As (1 at 2.43 and 2 at 2.50 Å) and 8 Cu at 2.46 to 2.70 Å", "Cu2": "4 As (1 at 2.42 and 3 at 2.56 Å) and 5 Cu (1 at 2.46, 2 at 2.61 and 2 at 2.67 Å) [CuAs₄ tetrahedron, angles 99 to 117°]", "As": "7 Cu at 2.42 to 2.56 Å and 2 Sr at 3.32 Å"}, "shortest_distances_of_other_pairs_Å": {"Sr–Cu": 3.88, "Sr–Sr": 3.89}, "lowest_mixture_of_other_formulas": [{"formula": "SrCu5As3", "space_group": "Cmcm", "share_of_atoms": 0.692, "formation_energy_eV_per_atom": -0.343, "structure_is_by_analogy": true}, {"formula": "Cu", "share_of_atoms": 0.223}, {"formula": "CuAs10", "space_group": "P-1", "share_of_atoms": 0.085, "formation_energy_eV_per_atom": -0.011, "structure_is_by_analogy": true}], "energy_above_that_mixture_meV_per_atom": -4}, "notes_on_the_results": {"notes": ["Through its 8 As, Sr shares faces with 2 Sr, edges with 16 Cu, and corners with 24 Cu. Through its 3 As, Cu1 shares edges with 1 Sr and 3 Cu, and corners with 4 Sr and 12 Cu (Cu–As–Cu 66 to 131°). Through its 4 As, Cu2 shares edges with 3 Sr and 5 Cu, and corners with 2 Sr and 14 Cu (Cu–As–Cu 94 to 170°).", "The relaxed crystal is itself among the listed phases, one built by analogy with a form of BaCu₈As₄.", "No lower state came from starting with parallel spins."]}, "run_times": {"relaxation_and_ground_state": ["The learned potential PET-MAD, first guess at the structure, which DFT may not use (13 atoms): 11 s on 4 vCPUs (AMD EPYC).", "r²SCAN single point, 4 runs (13 atoms): from 14 s (160 k-points, light settings) to 21 s (160 k-points, spin-polarised, light settings) on 4 vCPUs (AMD EPYC), summing to 73 s.", "r²SCAN single point (13 atoms, 648 k-points): 11 s on 16 vCPUs (AMD EPYC).", "r²SCAN relaxation, 2 runs (13 atoms, 4 steps): 11 s (180 k-points) and 18 s (648 k-points) on 16 vCPUs (AMD EPYC).", "r²SCAN single point with band energies (13 atoms, 320 k-points, bands at 166 k-points): 18 s on 16 vCPUs (AMD EPYC).", "Together these used 21 vCPU-minutes."]}}